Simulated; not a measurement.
{"material": "amorphous Si₄₃H₃₈C₁₉ at 2.251 g/cm³", "family": "covalent amorphous films", "design": {"base": "Si", "second": "H", "second_percent": 38, "third": "C", "third_percent": 19, "fourth": null, "fourth_percent": 0, "packing": 103}, "nominal_atomic_percent": {"C": 19.0, "H": 38.0, "Si": 43.0}, "method": "One cell of this glass, which learned potentials quenched from the melt and DFT then relaxed. One cell's values scatter about the glass's. Springs hindered gas molecules from forming while it was hot, and where there is Si they also hinder any O from bonding to C or H. The density is an input. So fast a quench leaves far more dangling bonds than a real film has, and the composition may really crystallise or unmix. VASP then calculated the cells in r²SCAN+rVV10 at one k-point, without spin. A learned potential proposes how the ions follow a strain or a field, and directions in which it slides are pinned. That can leave one cell's modulus a fifth too high. The moduli are Voigt's averages, an upper bound. Neighbours are counted within 0.4 Å of the sum of their covalent radii but not across four-membered rings, and their means are over the atoms other than hydrogen. The mean bond length averages each kind of bond's median, and leaves out bonds to hydrogen. The formation energy is from the elements' crystals and molecules, with no correction. The electrons' responses are plain r²SCAN's. The spectrum is of independent electrons on a finer mesh, with the empty bands raised by HSE06's shift. The index is at 633 nm, from ε∞ in a finite field, with that spectrum's dispersion.", "check_against_measurements": {"summary": "Against measurements on deposited films, at their measured densities, this method's mean error, and its root-mean-square error in a change, were: Young's modulus 15% high and 31% (9 cases, and 4 with no value); index 31% high and 76% (10 cases, and 7 with no value); dielectric constant κ 4% low and 23% (13 cases, and 1 with no value). Over amorphous materials of all sorts, they were 1% high and 2% for 50 bond lengths, and 1% high and 13% for 53 coordination numbers. The index did no better than predicting no change. No formation energy or thermal conductivity was compared.", "properties": {"Young's modulus": {"bar": "missed, with an error in a change of 31%, against a bar of 22% and 143% for predicting no change", "least_change_taken_as_resolved": "37%"}, "dielectric constant κ": {"bar": "missed, with an error in a change of 23%, against a bar of 15% and 40% for predicting no change", "least_change_taken_as_resolved": "27%"}, "mean bond length": {"bar": "missed, with an error in a change of 2.7% among films, against a bar of 2% and 22% for predicting no change", "least_change_taken_as_resolved": "4%"}, "mean coordination number": {"bar": "missed, with an error in a change of 13% (15% among films), against a bar of 10% and 69% for predicting no change", "least_change_taken_as_resolved": "17%"}}, "failed": {"refractive index": "an error in a change of 76%, against a bar of 3.5% and 18% for predicting no change"}}, "caution": "Some of these results are doubtful; see the notes after them.", "atoms_in_the_cell": {"C": 26, "H": 52, "Si": 59}, "density_g_per_cm3": 2.251, "youngs_modulus_gpa": 92.678, "mean_coordination": 4.012, "mean_bond_length_angstrom": 2.126, "formation_energy_ev_per_atom": 0.14, "pressure_gpa": 7.079, "bulk_modulus_gpa": 68.189, "shear_modulus_gpa": 36.388, "failures": [], "structure_from_the_learned_potential": {"cubic_cell_side_angstrom": 11.425, "positions_angstrom": {"C": [[8.859, 4.07, 6.451], [2.4, 3.298, 0.186], [9.916, 4.653, 7.43], [5.442, 0.645, 6.59], [0.476, 4.016, 5.757], [1.335, 4.042, 1.091], [2.82, 10.591, 4.631], [9.4, 3.024, 5.455], [7.52, 3.674, 2.912], [10.334, 4.075, 11.0], [2.017, 1.415, 7.698], [9.77, 3.397, 0.848], [3.466, 9.462, 3.798], [7.109, 5.006, 10.28], [7.465, 3.577, 6.916], [2.141, 0.356, 3.979], [11.305, 4.974, 6.764], [4.845, 1.873, 3.723], [5.179, 4.357, 1.24], [6.645, 3.256, 5.658], [0.536, 1.273, 0.781], [4.931, 5.415, 7.545], [11.25, 2.4, 3.328], [3.623, 3.187, 5.945], [9.949, 5.215, 3.43], [1.481, 2.156, 8.897]], "H": [[7.004, 4.319, 7.561], [10.555, 1.556, 3.407], [10.843, 3.347, 10.358], [1.721, 1.862, 6.766], [4.572, 0.41, 7.202], [5.15, 4.403, 7.249], [6.222, 0.914, 7.306], [7.191, 2.772, 0.135], [6.239, 4.542, 1.218], [0.391, 1.428, 11.13], [6.913, 5.73, 9.491], [5.175, 5.523, 8.599], [9.592, 4.55, 10.369], [3.904, 3.507, 9.365], [6.326, 4.205, 5.208], [3.37, 3.707, 0.433], [6.544, 1.876, 9.269], [7.869, 4.325, 9.9], [5.058, 2.206, 11.109], [1.642, 0.393, 7.717], [10.106, 3.944, 8.241], [0.504, 2.581, 8.657], [6.208, 4.429, 10.435], [5.207, 2.803, 3.275], [5.033, 3.3, 1.442], [3.751, 4.146, 5.434], [1.604, 0.861, 4.791], [4.821, 4.589, 0.24], [8.904, 1.532, 10.481], [3.566, 10.987, 5.329], [1.35, 0.026, 3.296], [4.231, 1.312, 9.093], [8.581, 4.914, 5.8], [1.284, 1.41, 9.669], [2.442, 3.231, 3.399], [0.566, 3.004, 6.162], [10.515, 1.159, 9.254], [7.546, 2.679, 7.511], [3.856, 5.566, 7.452], [2.779, 10.866, 8.912], [0.761, 8.91, 4.886], [3.395, 3.394, 6.982], [5.816, 0.848, 1.478], [8.561, 2.434, 8.866], [0.762, 2.046, 3.726], [1.978, 4.795, 9.266], [6.943, 3.043, 2.243], [3.094, 1.333, 7.7], [0.58, 5.093, 7.6], [1.482, 4.347, 5.521], [2.758, 2.712, 5.499], [6.835, 4.452, 3.261]], "Si": [[5.39, 1.304, 9.99], [0.201, 5.28, 0.208], [9.353, 6.38, 8.174], [1.598, 9.772, 5.788], [8.042, 7.192, 6.432], [5.923, 10.394, 5.874], [5.308, 9.856, 3.728], [2.403, 1.495, 0.87], [0.725, 8.296, 2.171], [2.71, 7.806, 9.286], [10.622, 6.416, 2.13], [8.821, 4.578, 1.985], [11.182, 8.148, 11.327], [4.288, 5.518, 2.38], [7.781, 6.018, 0.322], [8.424, 10.483, 8.347], [7.852, 8.998, 9.949], [0.018, 10.204, 10.419], [9.47, 6.703, 4.585], [11.355, 11.148, 6.484], [3.303, 7.729, 4.631], [6.772, 8.095, 3.341], [2.481, 3.486, 9.737], [5.274, 6.539, 4.253], [5.011, 8.776, 7.227], [11.418, 6.652, 5.846], [5.784, 6.69, 6.498], [9.11, 8.183, 2.818], [8.491, 2.114, 0.34], [5.133, 2.18, 5.564], [2.274, 10.009, 10.005], [9.216, 7.207, 10.402], [8.055, 0.501, 3.664], [5.825, 0.494, 2.921], [4.483, 6.84, 10.329], [9.831, 1.386, 6.244], [9.266, 1.216, 8.471], [3.118, 1.685, 3.078], [1.377, 6.613, 3.873], [10.642, 9.903, 8.291], [2.906, 9.19, 2.023], [9.557, 10.666, 4.942], [10.686, 9.904, 2.937], [7.915, 2.65, 4.407], [5.595, 8.698, 9.483], [4.098, 7.445, 1.072], [6.425, 7.782, 1.127], [2.796, 8.205, 6.954], [10.685, 3.769, 4.38], [2.145, 4.742, 2.664], [7.291, 9.896, 0.537], [11.228, 7.691, 7.902], [10.84, 11.229, 0.983], [0.801, 6.73, 9.87], [11.38, 2.796, 1.573], [8.594, 0.172, 1.461], [8.018, 9.552, 6.275], [3.366, 10.826, 0.43], [5.432, 10.604, 10.85]]}}, "structure_relaxed_by_dft": {"cubic_cell_side_angstrom": 11.425, "positions_angstrom": {"C": [[8.884, 4.081, 6.407], [2.391, 3.328, 0.186], [9.927, 4.605, 7.414], [5.539, 0.696, 6.612], [0.477, 3.985, 5.735], [1.323, 4.094, 1.092], [2.837, 10.645, 4.668], [9.401, 3.044, 5.402], [7.52, 3.663, 2.857], [10.332, 4.062, 10.944], [2.172, 1.424, 7.672], [9.758, 3.423, 0.815], [3.462, 9.478, 3.846], [7.094, 4.897, 10.264], [7.479, 3.661, 6.877], [2.128, 0.395, 4.0], [11.327, 4.913, 6.791], [4.823, 1.912, 3.74], [5.177, 4.37, 1.247], [6.652, 3.31, 5.631], [0.545, 1.295, 0.77], [4.93, 5.412, 7.537], [11.197, 2.413, 3.29], [3.627, 3.24, 5.929], [9.959, 5.286, 3.354], [1.548, 1.972, 8.937]], "H": [[7.04, 4.462, 7.47], [10.432, 1.628, 3.341], [10.824, 3.305, 10.313], [1.739, 1.873, 6.788], [4.717, 0.469, 7.301], [5.148, 4.406, 7.211], [6.376, 0.987, 7.261], [7.181, 2.645, 0.07], [6.243, 4.533, 1.219], [0.418, 1.392, 11.107], [6.914, 5.585, 9.437], [5.159, 5.492, 8.602], [9.59, 4.536, 10.307], [3.845, 3.499, 9.314], [6.322, 4.25, 5.157], [3.361, 3.757, 0.4], [6.229, 1.998, 9.175], [7.873, 4.205, 9.932], [4.958, 2.249, 11.18], [2.041, 0.338, 7.616], [10.054, 3.871, 8.224], [0.505, 2.249, 8.749], [6.192, 4.317, 10.432], [5.199, 2.839, 3.287], [5.008, 3.313, 1.442], [3.782, 4.159, 5.345], [1.552, 0.887, 4.798], [4.818, 4.623, 0.246], [9.071, 1.569, 10.491], [3.608, 11.07, 5.329], [1.364, 0.035, 3.295], [3.974, 1.201, 9.3], [8.655, 4.944, 5.751], [1.515, 1.157, 9.668], [2.45, 3.29, 3.423], [0.531, 2.938, 6.079], [10.354, 1.174, 9.13], [7.525, 2.806, 7.538], [3.853, 5.589, 7.436], [2.641, 10.856, 8.978], [0.781, 8.922, 5.043], [3.372, 3.528, 6.943], [5.85, 0.89, 1.491], [8.19, 2.125, 8.837], [0.679, 2.0, 3.703], [1.833, 4.667, 9.169], [6.99, 3.001, 2.172], [3.244, 1.583, 7.636], [0.599, 4.978, 7.639], [1.492, 4.303, 5.512], [2.766, 2.734, 5.502], [6.8, 4.424, 3.183]], "Si": [[5.232, 1.342, 10.048], [0.176, 5.296, 0.15], [9.337, 6.34, 8.115], [1.628, 9.837, 5.855], [8.052, 7.141, 6.373], [5.967, 10.423, 5.876], [5.292, 9.897, 3.732], [2.407, 1.526, 0.887], [0.8, 8.106, 2.517], [2.715, 7.785, 9.345], [10.59, 6.583, 1.927], [8.827, 4.611, 1.965], [10.948, 8.063, 11.297], [4.307, 5.56, 2.387], [7.75, 5.991, 0.28], [8.446, 10.35, 8.263], [7.83, 9.01, 9.936], [11.367, 10.129, 10.512], [9.542, 6.697, 4.584], [0.003, 11.252, 6.588], [3.396, 7.758, 4.764], [6.788, 8.178, 3.347], [2.422, 3.427, 9.72], [5.329, 6.58, 4.258], [5.089, 8.819, 7.266], [0.017, 6.631, 5.922], [5.8, 6.703, 6.52], [9.117, 8.243, 2.903], [8.527, 2.091, 0.321], [5.15, 2.222, 5.585], [2.204, 9.957, 10.069], [9.106, 7.157, 10.265], [8.024, 0.503, 3.677], [5.795, 0.522, 2.934], [4.536, 6.848, 10.318], [9.851, 1.408, 6.167], [9.105, 1.096, 8.337], [3.096, 1.736, 3.106], [1.533, 6.572, 4.129], [10.683, 9.918, 8.32], [2.86, 9.146, 2.081], [9.608, 10.684, 4.945], [10.772, 9.869, 3.008], [7.907, 2.679, 4.369], [5.583, 8.769, 9.526], [4.127, 7.482, 1.068], [6.453, 7.788, 1.131], [2.875, 8.325, 7.042], [10.685, 3.825, 4.324], [2.152, 4.804, 2.654], [7.303, 9.926, 0.518], [11.222, 7.676, 7.96], [10.886, 11.224, 1.056], [0.783, 6.775, 9.9], [11.361, 2.821, 1.54], [8.633, 0.155, 1.492], [8.052, 9.491, 6.172], [3.321, 10.802, 0.474], [5.404, 10.649, 10.898]]}}, "notes_on_the_results": {"known_limit": "A later test found that the cells of amorphous Si₄₃H₃₈C₁₉ at 2.251 g/cm³ (a packing of 103) have partly unmixed. On average, Si is 79% of the atoms in a cell's richer half and 23% in the other, where a random mix would give about 50% and 36%. The means over the cells may therefore depend on their size, and needn't be a uniform film's. "}, "run_times": ["melt and quenches on learned NEPs in LAMMPS, and an anneal on PET-MAD-S 1.6, 6 runs (136 to 137 atoms): 7,940 to 8,372 s each on 4 vCPUs (AMD EPYC).", "r²SCAN+rVV10 relaxation in VASP, 6 runs (136 to 137 atoms): 501 to 1,112 s each on 16 vCPUs (AMD EPYC, Intel Xeon).", "r²SCAN response to a field in VASP, with no result, 2 runs: 76 to 100 s each on 16 vCPUs (AMD EPYC).", "r²SCAN+rVV10 elastic constants in VASP, 6 runs (136 to 137 atoms): 706 to 1,457 s each on 16 vCPUs (AMD EPYC, Intel Xeon).", "HSE06 levels in VASP, 4 runs (136 to 137 atoms): 95 to 147 s each on 16 vCPUs (AMD EPYC, Intel Xeon).", "r²SCAN optical spectrum in VASP, 4 runs (136 to 137 atoms): 306 to 716 s each on 16 vCPUs (AMD EPYC).", "r²SCAN response to a field in VASP, 2 runs (136 to 137 atoms): 1,714 to 1,760 s each on 16 vCPUs (AMD EPYC).", "r²SCAN+rVV10 force constants in VASP, 2 runs (136 to 137 atoms): 801 to 930 s each on 16 vCPUs (AMD EPYC)."]}